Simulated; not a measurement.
{"formula": "HfNb3O6", "space_group": "R-3", "property": "spin–orbit splittings at the band edges", "method": {"name": "r²SCAN with spin–orbit coupling", "program": "dft", "known_error": "In our tests on 11 semiconductors with no atom heavier than tellurium, r²SCAN's split-off energies were typically 5% under the measured ones (in Carrier and Wei, arXiv:cond-mat/0403409), while its gaps are usually too narrow, and its spin splittings have had only one test against measurement (Sakano et al., arXiv:1205.3005)."}, "notes": ["The bands, and so the gap, were made self-consistent with spin–orbit coupling, with no atom moved.", "The crystal has an inversion, which with time reversal keeps every level twofold, so no band's spins are split.", "Coordinates of k are in the reciprocal axes of the conventional cell.", "The remaining notes are on the crystal's structure and ground state.", "The gap in r²SCAN is typically 20 to 30% too narrow, by our tests."], "values": {"r²SCAN_gap_without_the_coupling_eV": 1.27, "r²SCAN_gap_with_the_coupling_eV": 1.27, "valence_top_at": "Γ", "conduction_bottom_at": "zone-boundary point k = (0, 0.5, 1)", "valence_spin_splitting_meV": 0, "valence_spin_splitting_coefficient_α_eV_Å": 0, "conduction_spin_splitting_meV": 0, "conduction_spin_splitting_coefficient_α_eV_Å": 0}, "structure": {"cell": {"a": 8.152, "c": 14.552}, "sites": [["Hf", "6c", 0, 0, 0.2246], ["Nb", "18f", 0.0212, 0.21, 0.4226], ["O", "18f", 0.0222, 0.204, 0.6726], ["O", "18f", 0.0818, 0.5044, 0.8305]], "relaxed_in": "r²SCAN", "starting_structure": "a guess, made by putting other elements into another crystal's structure, and relaxing or resizing it with learned potentials"}, "ground_state": {"method": "r²SCAN", "program": "dft", "energy_above_hull_meV_per_atom": 0, "magnetic_order": "none"}, "notes_on_the_results": {"notes": ["Without the coupling, neither edge is a threefold level that lies clear of the other bands, so no split-off energy is given."]}, "run_times": {"this_property": ["r²SCAN+SOC single point with band energies (20 atoms, 50 k-points, with a search for the band edges): 4.7 min on 16 vCPUs (AMD EPYC)."]}}